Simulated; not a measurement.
{"formula": "C16H14N4O5", "space_group": "P-1", "property": "electric field gradients and quadrupole couplings", "method": {"name": "r²SCAN+rVV10", "program": "dft", "known_error": "In our tests on 74 crystals, 83 quadrupole couplings of various elements lay typically 10% from the measured ones, and within 25% four times in five, though small ones can be far off."}, "notes": ["The gradients are for atoms at rest. Vzz is the tensor's principal value of largest size. A coupling is the size of eQVzz/h, for the isotope's tabulated quadrupole moment Q (Stone, IAEA, INDC(NDS)-0833, 2021). A site's number counts its element's sites in the structure's order.", "Our tests had no ²H, and no ¹⁴N in a molecule. Where water or a CH₃, NH₃ or NH₄ group turns, a measured coupling is an average, and can be far smaller.", "The remaining notes are on the crystal's structure and ground state.", "In a crystal of molecules, the gap in r²SCAN+rVV10 was typically 35 to 45% narrower than by G₀W₀ in our tests."], "caution": "Some of these results are doubtful; see the notes after them.", "structure": {"cell": {"a": 7.826, "b": 8.549, "c": 11.909, "alpha": 71.09, "beta": 84.2, "gamma": 85.39}, "sites": [["C", "2i", 0.0173, 0.0722, 0.1185], ["C", "2i", 0.0182, 0.6451, 0.0786], ["C", "2i", 0.0263, 0.2235, 0.3679], ["C", "2i", 0.1027, 0.3656, 0.3697], ["C", "2i", 0.1032, 0.5107, 0.2726], ["C", "2i", 0.144, 0.2906, 0.9543], ["C", "2i", 0.1452, 0.8632, 0.9134], ["C", "2i", 0.1613, 0.1503, 0.053], ["C", "2i", 0.1633, 0.7208, 0.0105], ["C", "2i", 0.1749, 0.3663, 0.4743], ["C", "2i", 0.2466, 0.5165, 0.4724], ["C", "2i", 0.2438, 0.6521, 0.3665], ["C", "2i", 0.312, 0.5202, 0.5832], ["C", "2i", 0.3182, 0.8147, 0.3491], ["C", "2i", 0.4244, 0.6704, 0.6902], ["C", "2i", 0.4882, 0.8398, 0.668], ["H", "2i", 0.0318, 0.9603, 0.1931], ["H", "2i", 0.1173, 0.1258, 0.5715], ["H", "2i", 0.2199, 0.2401, 0.6427], ["H", "2i", 0.2558, 0.3486, 0.9006], ["H", "2i", 0.2603, 0.921, 0.865], ["H", "2i", 0.2419, 0.8823, 0.4021], ["H", "2i", 0.2895, 0.1011, 0.0761], ["H", "2i", 0.3177, 0.8867, 0.2553], ["H", "2i", 0.3156, 0.6434, 0.7575], ["H", "2i", 0.3842, 0.9347, 0.6447], ["H", "2i", 0.4099, 0.1314, 0.4042], ["H", "2i", 0.4485, 0.7992, 0.3766], ["H", "2i", 0.4599, 0.1566, 0.2512], ["H", "2i", 0.4761, 0.4275, 0.2811], ["O", "2i", 0.025, 0.506, 0.1781], ["O", "2i", 0.3138, 0.4013, 0.6749], ["O", "2i", 0.3596, 0.5076, 0.0899], ["O", "2i", 0.3672, 0.6655, 0.5791], ["O", "2i", 0.4511, 0.7552, 0.0105], ["N", "2i", 0.0368, 0.8967, 0.6273], ["N", "2i", 0.173, 0.2303, 0.569], ["N", "2i", 0.1716, 0.6475, 0.2699], ["N", "2i", 0.3367, 0.6565, 0.0394]], "relaxed_in": "r²SCAN+rVV10", "starting_structure": "a measured one from the Crystallography Open Database"}, "values": {"sites": {"C1": {"Vzz_1e21_V_per_m2": 2.96, "asymmetry": 0.1}, "C2": {"Vzz_1e21_V_per_m2": -3.43, "asymmetry": 0.72}, "C3": {"Vzz_1e21_V_per_m2": -3.52, "asymmetry": 0.03}, "C4": {"Vzz_1e21_V_per_m2": 1.73, "asymmetry": 0.48}, "C5": {"Vzz_1e21_V_per_m2": -3.09, "asymmetry": 0.27}, "C6": {"Vzz_1e21_V_per_m2": 2.87, "asymmetry": 0.3}, "C7": {"Vzz_1e21_V_per_m2": 2.96, "asymmetry": 0.37}, "C8": {"Vzz_1e21_V_per_m2": 3.53, "asymmetry": 0.08}, "C9": {"Vzz_1e21_V_per_m2": 2.55, "asymmetry": 0.95}, "C10": {"Vzz_1e21_V_per_m2": 3.31, "asymmetry": 0.51}, "C11": {"Vzz_1e21_V_per_m2": 0.56, "asymmetry": 0.36}, "C12": {"Vzz_1e21_V_per_m2": 3.89, "asymmetry": 0.49}, "C13": {"Vzz_1e21_V_per_m2": -2.95, "asymmetry": 0.98}, "C14": {"Vzz_1e21_V_per_m2": 1.22, "asymmetry": 0.53}, "C15": {"Vzz_1e21_V_per_m2": 5.11, "asymmetry": 0.1}, "C16": {"Vzz_1e21_V_per_m2": 0.61, "asymmetry": 0.15}, "H1": {"Vzz_1e21_V_per_m2": 2.87, "asymmetry": 0.08, "isotope": "2H", "quadrupole_coupling_size_MHz": 0.198, "highest_NQR_line_MHz": 0.152}, "H2": {"Vzz_1e21_V_per_m2": 3.22, "asymmetry": 0.17, "isotope": "2H", "quadrupole_coupling_size_MHz": 0.222, "highest_NQR_line_MHz": 0.176}, "H3": {"Vzz_1e21_V_per_m2": 3.24, "asymmetry": 0.15, "isotope": "2H", "quadrupole_coupling_size_MHz": 0.224, "highest_NQR_line_MHz": 0.176}, "H4": {"Vzz_1e21_V_per_m2": 2.83, "asymmetry": 0.06, "isotope": "2H", "quadrupole_coupling_size_MHz": 0.196, "highest_NQR_line_MHz": 0.15}, "H5": {"Vzz_1e21_V_per_m2": 2.89, "asymmetry": 0.06, "isotope": "2H", "quadrupole_coupling_size_MHz": 0.2, "highest_NQR_line_MHz": 0.153}, "H6": {"Vzz_1e21_V_per_m2": 2.77, "asymmetry": 0.05, "isotope": "2H", "quadrupole_coupling_size_MHz": 0.191, "highest_NQR_line_MHz": 0.146}, "H7": {"Vzz_1e21_V_per_m2": 2.88, "asymmetry": 0.05, "isotope": "2H", "quadrupole_coupling_size_MHz": 0.199, "highest_NQR_line_MHz": 0.152}, "H8": {"Vzz_1e21_V_per_m2": 2.85, "asymmetry": 0.04, "isotope": "2H", "quadrupole_coupling_size_MHz": 0.197, "highest_NQR_line_MHz": 0.15}, "H9": {"Vzz_1e21_V_per_m2": 2.68, "asymmetry": 0.09, "isotope": "2H", "quadrupole_coupling_size_MHz": 0.185, "highest_NQR_line_MHz": 0.143}, "H10": {"Vzz_1e21_V_per_m2": 2.81, "asymmetry": 0.02, "isotope": "2H", "quadrupole_coupling_size_MHz": 0.194, "highest_NQR_line_MHz": 0.146}, "H11": {"Vzz_1e21_V_per_m2": 2.81, "asymmetry": 0.03, "isotope": "2H", "quadrupole_coupling_size_MHz": 0.194, "highest_NQR_line_MHz": 0.147}, "H12": {"Vzz_1e21_V_per_m2": 2.85, "asymmetry": 0.05, "isotope": "2H", "quadrupole_coupling_size_MHz": 0.197, "highest_NQR_line_MHz": 0.15}, "H13": {"Vzz_1e21_V_per_m2": 2.79, "asymmetry": 0.02, "isotope": "2H", "quadrupole_coupling_size_MHz": 0.193, "highest_NQR_line_MHz": 0.146}, "H14": {"Vzz_1e21_V_per_m2": 2.72, "asymmetry": 0.07, "isotope": "2H", "quadrupole_coupling_size_MHz": 0.188, "highest_NQR_line_MHz": 0.145}, "O1": {"Vzz_1e21_V_per_m2": 17.6, "asymmetry": 0.59, "isotope": "17O", "quadrupole_coupling_size_MHz": 10.9, "highest_NQR_line_MHz": 3.09}, "O2": {"Vzz_1e21_V_per_m2": -14.5, "asymmetry": 0.2, "isotope": "17O", "quadrupole_coupling_size_MHz": 8.96, "highest_NQR_line_MHz": 2.67}, "O3": {"Vzz_1e21_V_per_m2": -22.6, "asymmetry": 0.63, "isotope": "17O", "quadrupole_coupling_size_MHz": 14.0, "highest_NQR_line_MHz": 3.93}, "O4": {"Vzz_1e21_V_per_m2": 15.3, "asymmetry": 0.32, "isotope": "17O", "quadrupole_coupling_size_MHz": 9.48, "highest_NQR_line_MHz": 2.79}, "O5": {"Vzz_1e21_V_per_m2": -22.3, "asymmetry": 0.65, "isotope": "17O", "quadrupole_coupling_size_MHz": 13.8, "highest_NQR_line_MHz": 3.86}, "N1": {"Vzz_1e21_V_per_m2": -7.3, "asymmetry": 0.37, "Vzz_axis": "towards a neighbouring C", "isotope": "14N", "quadrupole_coupling_size_MHz": 3.61, "highest_NQR_line_MHz": 3.04}, "N2": {"Vzz_1e21_V_per_m2": -6.15, "asymmetry": 0.54, "Vzz_axis": "at 88° to the line to its nearest atom, an H", "isotope": "14N", "quadrupole_coupling_size_MHz": 3.04, "highest_NQR_line_MHz": 2.69}, "N3": {"Vzz_1e21_V_per_m2": -7.74, "asymmetry": 0.3, "Vzz_axis": "at 58° to its shortest bond (to C)", "isotope": "14N", "quadrupole_coupling_size_MHz": 3.82, "highest_NQR_line_MHz": 3.15}, "N4": {"Vzz_1e21_V_per_m2": -2.09, "asymmetry": 0.22, "Vzz_axis": "at 61° to its shortest bond (to O)", "isotope": "14N", "quadrupole_coupling_size_MHz": 1.04, "highest_NQR_line_MHz": 0.833}}}, "ground_state": {"method": "r²SCAN+rVV10", "program": "dft", "energy_above_hull_meV_per_atom": 323, "magnetic_order": "none"}, "notes_on_the_results": {"notes": ["By Löwdin's projections, N1's p orbital along the axis of Vzz holds 1.48 electrons, and the two across it 1.13 each on average; N2's p orbital along the axis of Vzz holds 1.62 electrons, and the two across it 1.30 each on average; N3's p orbital along the axis of Vzz holds 1.59 electrons, and the two across it 1.20 each on average. These counts move charge from anions to cations, so they compare only between sites with like neighbours, and to about 0.03 electron. In our tests such counts followed large changes of a gradient, but not always those of about 10%.", "Where the asymmetry is near 1, Vzz's sign and axis say little.", "The remaining notes are on the crystal's structure and ground state.", "Its volume ends 8% smaller than in the measured structure from which it began. The calculation leaves out thermal and zero-point expansion."]}, "run_times": {"this_property": ["r²SCAN+rVV10 single point with electric field gradients (78 atoms, 72 k-points): 58 s on 16 vCPUs (Intel Xeon).", "r²SCAN+rVV10 single point (78 atoms, 72 k-points): 1.7 min on 16 vCPUs (Intel Xeon).", "Together these used 43 vCPU-minutes."]}}